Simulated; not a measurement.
{"property": "capture of carriers at a defect's level", "host": "monoclinic HfO₂", "formula": "HfO2", "space_group": "P2_1/c", "defect": "Ca on a site of Hf next to Lu on a site of Hf", "symbol": "Ca_Hf–Lu_Hf", "level": "(+2/+1)", "series": ["Capture at the levels of Ca_Hf–Lu_Hf in monoclinic HfO₂", "Capture at the (+2/+1) level of Ca_Hf in monoclinic HfO₂, alone and with a neighbouring defect", "Capture at the (+2/+1) level of Lu_Hf in monoclinic HfO₂, alone and with a neighbouring defect"], "method": "Every value is calculated by DFT, and not measured, in our plane-wave PAW DFT code. Each is under its method's name: the screened hybrid HSE06; DD-r²SCAN, which is r²SCAN with a share of 1/ε∞ = 0.22 of unscreened exact exchange; the middle-range hybrid HISS; or plain r²SCAN, whose gap is too narrow. The cell has 144 sites, on r²SCAN's lattice, with one mean-value k-point and smooth cutoffs centred on 510 eV (HSE06 and HISS) and 540 eV (DD-r²SCAN and r²SCAN). Each charge's start came from a search of many sites, shapes and spins in r²SCAN and HSE06, on an earlier build. HSE06 relaxed those starts. To find two states that a downhill path joins, one charge's structure is then given the other charge and relaxed. Each method relaxed both states at those spins, and followed each along the line through the minima, with closed shells kept unpolarised. Lower electronic states were searched for at both minima's structures, and not at the other points. The points take a looser SCF tolerance than the default, which moved a test's energy by under 0.2 meV. Where the carrier leaves its orbital on the defect, the difference of the two curves is extended as a straight line. Levels have Kumagai and Oba's correction (Phys. Rev. B 89, 195205), and count from that method's own band edges. The ions beyond the cell are added, as a second vibration that a point charge displaces, to the relaxation energies, Huang–Rhys factors, light, barriers and cross-sections. Cross-sections follow Alkauskas, Yan and Van de Walle (Phys. Rev. B 90, 075202), on each method's anharmonic curves. All take HSE06's electron–phonon coupling with the bands within 26 meV of the edge, uncorrected for the cell's charge, and a point charge's Sommerfeld factor at HSE06's harmonic mean mass. That analysis is by our own code. There is no spin–orbit coupling, dispersion term, vibrational entropy or narrowing of the gap by vibrations.", "lab_check": {"result": "This kind missed most of the marks that were set before it was compared with measurements. Only its levels passed. The figures are HSE06's, mostly for Si, Ge and GaN, and no gate oxide or silicon nitride was checked.", "levels": "Passed in HSE06 and DD-r²SCAN, and missed in the other two. 55 of 57 were found, and missed by 0.13 eV on average (10% of the gap), and by up to 0.67. DD-r²SCAN's missed by 0.13, HISS's by 0.18 and r²SCAN's by 0.28. Differences within a host missed by 0.14 eV, which is 90% of their mean size, though those over 0.2 eV had the right sign in 93% of pairs. The only three in oxides (Ga₂O₃ and ZnO) were all about 0.4 eV too shallow (34 to 71% of their depth). HSE06's gaps of GaN and AlN are 8% too narrow, and the other hybrids' 5 to 16% too wide. Oxides' gaps may be further off.", "relaxation_energies": "Missed. 20 were too large by 0.17 eV on average (53% of the measured mean), as an offset and not a factor, and the other hybrids' were larger still. In GaN about 0.07 eV of that comes from how the measured ones are defined. Changes within a host were good to 28%, and those over 0.1 eV had the right sign in 96% of pairs. Ten phonon energies were 37% too low, largely as they leave out the ions beyond the cell.", "light": "Missed. All 16 energies were too low, by 0.45 eV on average (17%; DD-r²SCAN's missed by 12% and HISS's by 11%) and by up to 1.3 in ZnO, though changes over 0.2 eV within a host all had the right sign. Ten widths in GaN were within 11% on average, but their order was unreliable.", "cross_sections": "Missed badly. 30 of 44 got a value. The 16 that release under three times their relaxation energy were off by a median factor of 10, and by up to 10⁵. The other 14 were off by a median factor of about 6,000, and by up to 10¹⁰ or more, nearly all too low, as were all 7 at attractive centres.", "barriers": "Missed. The cross-sections' own had a value for only 11, which missed by 0.02 eV on average, or as much as their size. Of the 16 classical barriers on the curves, 8 were under 0.1 eV, and the rest were 0.12 to 2.3 eV. So a high barrier or a small cross-section here doesn't show that the real capture is slow."}, "known_error": "A random sample, of 69 levels of 25 defects, was repeated in HSE06 in a cell about twice as large, at one k-point. In gaps over 2 eV the levels moved by 0.3% of the gap on average, the relaxation energies by 1.5% of their mean and the barriers by 5% of theirs. In narrower gaps those were 1.3%, 7% and 27%, the last mostly in a few cases. Cross-sections typically moved under twofold, but at worst by over 10⁵ (in Ge). By the later, fuller set of those repeats, about one in nine distances between the minima, and one in seven Huang–Rhys factors, moved by 10% or more. Searching 26 crossings in all coordinates changed their barriers by about 20% of their mean, and lowered 5 by over 0.1 eV. In a small cell, VASP's HSE06 repeated 172 sums of the two relaxation energies to 0.3% of their mean in the wider gaps, and to 0.5% in the narrower. In one more it ended in another electronic state, and was 55% higher. A barrier that rests on an extended curve is rough. Searching 61 defects again, with three times the random moves, found a lower state at 7 of their 183 stable charges (4%).", "definitions": "Q is the mass-weighted distance along the straight line from the higher charge's minimum (x = 0) to the lower's (x = 1). A charge's relaxation energy is its energy at the other's structure above its own minimum. Its phonon energy is from the cell's curvature along Q about that minimum, and its Huang–Rhys factor counts the phonons in its relaxation. A barrier on the curves is the least classical energy at which the two states meet, with the carrier at its band's edge. Tunnelling or a crossing off the line can make a real activation energy far lower, and a repulsive centre's field adds to it. Marcus's is (released − λ)²/4λ, for the mean relaxation energy λ, where the two are within twofold. A capture is inverted if it releases more than the final charge's relaxation energy. Light's energies are vertical ones, between the level and that band's edge. They're given where they lie in the gap and both charges keep the carrier on the defect, and don't show that it glows. A width is at half height, for a Gaussian. It takes one vibration along the line for all those in the cell, and so is narrower than they would give wherever soft and stiff ones both take part. A cross-section is for direct capture by many phonons alone, into one final structure, and is the coefficient over √(3kT/m), with the density-of-states mass. It leaves out capture through excited or hydrogen-like states, other vibrations, Auger capture and light, so a real one can be far larger. The carrier is taken to be in its band, though many oxides trap holes by themselves. A host's atom between the sites, with an empty site beside it, has sometimes just swung aside by about 1 Å, with its bonds whole. A small v is a vacancy.", "notes_with_values_in_HSE06_unless_they_name_another_method": ["In this host HSE06 traps a hole with no defect, about 0.11 eV from its band's edge. So a defect binds one only by as much as its level is deeper than that.", "Some of these results are doubtful; see the notes after them."], "band_gap_eV": {"HSE06": 5.72, "DD-r²SCAN": 6.58, "HISS": 6.58, "r²SCAN": 4.59}, "level_above_valence_band_eV": {"HSE06": 0.27, "DD-r²SCAN": 0.73, "HISS": 0.73}, "distance_between_the_minima_u½Å": {"HSE06": 3.38, "DD-r²SCAN": 4.14, "HISS": 3.67}, "longest_move_of_an_atom_Å": {"HSE06": 0.15, "DD-r²SCAN": 0.24, "HISS": 0.16}, "part_of_each_relaxation_energy_from_ions_beyond_the_cell_eV": 0.28, "states": [{"charge": 2, "net_spin_μB": 1, "structure_in_HSE06": "One Lu lies on a 7-fold site of Hf, with 7 O at 2.13 to 2.41 Å. One Ca lies on a 7-fold site of Hf, with 7 O at 2.20 to 2.44 Å. Those two atoms are 3.57 Å apart. Of the host's other atoms, these have drawn together: O–O from 2.79 to 1.32 Å. Of the host's other atoms, these have drawn apart: Hf–O from 2.14 to 3.11 Å."}, {"charge": 1, "net_spin_μB": 2, "structure_in_HSE06": "One O lies between the sites, with 1 O at 1.32 Å, 1 Hf at 2.26 Å and 1 Ca at 2.35 Å. One Lu lies on a 7-fold site of Hf, with 7 O at 2.12 to 2.44 Å. One Ca lies on a 7-fold site of Hf, with 7 O at 2.14 to 2.42 Å. A 3-fold site of O is empty, 1.01 Å from the O, 3.76 Å from the Lu and 2.24 Å from the Ca."}], "electron_capture": {"reaction": "Ca_Hf–Lu_Hf(+2) + e⁻ → Ca_Hf–Lu_Hf(+1)", "centre": "attractive", "energy_released_eV": {"HSE06": 5.45, "DD-r²SCAN": 5.85, "HISS": 5.84}}, "hole_capture": {"reaction": "Ca_Hf–Lu_Hf(+1) + h⁺ → Ca_Hf–Lu_Hf(+2)", "centre": "repulsive", "energy_released_eV": {"HSE06": 0.27, "DD-r²SCAN": 0.73, "HISS": 0.73}}, "agreement_between_methods": {"the_level_lies": {"in the gap's lower half": "HSE06, DD-r²SCAN and HISS"}}, "atoms_in_HSE06": {"bonds_and_near_distances_that_change_most_Å_from_+2_to_+1": ["O13–Hf1 2.319 → 2.167", "O14–Hf2 2.156 → 2.291", "Hf2–O13 2.183 → 2.055", "O13–Hf3 2.139 → 2.017", "O16–Hf3 2.149 → 2.233", "Hf3–O17 2.090 → 2.167"], "columns": "atom | place at x = 0, in Å from the defect's middle | move to x = 1, in Å | moments at x = 0 and 1, in μB | Bader charges likewise", "nearest_atoms": ["Lu1 | -1.38 0.10 -1.13 | -0.01 0.00 -0.01 | 0.02 0.04 | 2.23 2.23", "Ca1 | 1.38 -0.10 1.13 | -0.03 -0.02 -0.03 | -0.01 0.02 | 1.59 1.58", "O1 | 0.00 1.58 -1.80 | 0.00 -0.01 0.01 | 0.00 0.01 | -1.39 -1.39", "O2 | -1.96 -1.39 -2.58 | 0.00 0.00 0.00 | 0.00 0.00 | -1.40 -1.40", "O3 | -2.87 1.30 -0.10 | 0.00 0.00 0.00 | 0.02 0.02 | -1.40 -1.40", "O4 | 2.15 1.31 2.62 | -0.14 -0.02 -0.05 | 0.07 0.00 | -1.36 -1.40", "O5 | -0.73 0.63 1.13 | -0.05 -0.03 0.05 | 0.54 0.57 | -1.02 -1.01", "O6 | 2.42 1.35 -0.20 | 0.00 -0.01 0.00 | 0.00 0.00 | -1.40 -1.40", "O7 | -2.42 1.20 -2.79 | 0.00 0.00 0.00 | 0.00 0.01 | -1.41 -1.41", "O8 | 2.23 -1.45 2.75 | 0.03 0.02 -0.01 | 0.00 0.00 | -1.41 -1.41", "O9 | -2.46 -1.51 0.09 | 0.00 0.00 0.00 | 0.00 0.00 | -1.39 -1.39", "O10 | 2.82 -1.48 -0.07 | 0.00 -0.01 -0.01 | 0.00 0.00 | -1.41 -1.41", "O11 | 0.15 -1.54 -0.41 | -0.01 -0.01 -0.02 | -0.34 0.33 | -0.51 -0.52", "O12 | 0.10 -2.07 0.80 | -0.01 -0.01 -0.02 | -0.45 0.45 | -0.41 -0.42", "Hf1 | 3.51 2.35 1.40 | -0.01 -0.05 0.08 | 0.01 0.00 | 2.77 2.77", "Hf2 | 2.94 0.03 4.15 | 0.08 0.11 -0.06 | 0.00 0.00 | 2.78 2.77", "O13 | 4.37 1.48 3.36 | -0.08 0.10 0.00 | 0.74 0.00 | -0.85 -1.35", "O14 | 1.90 -1.44 5.34 | 0.01 0.00 -0.01 | 0.00 0.00 | -1.40 -1.40", "O15 | -0.53 -4.42 0.74 | -0.01 0.01 0.01 | -0.10 0.11 | -1.30 -1.29", "O16 | 7.07 3.75 5.31 | -0.02 -0.02 0.00 | 0.00 0.00 | -1.40 -1.41", "Hf3 | 6.04 2.77 3.69 | -0.11 -0.07 -0.02 | 0.01 0.00 | 2.76 2.77", "O17 | 7.52 3.86 2.68 | -0.02 -0.02 0.00 | 0.00 0.00 | -1.40 -1.41"]}, "host_crystal": {"primitive_cell_Å": ["5.1136 0.0000 -0.0068", "0.0000 5.1816 0.0000", "-0.8647 0.0000 5.2237"], "supercell_matrix": [[-1, 2, -1], [1, 2, 1], [2, -1, -1]], "nearest_image_Å": 12.4, "means_over_directions_in_r²SCAN": {"optical_permittivity": 4.55, "static_permittivity": 17.6, "mean_longitudinal_optical_phonon_meV": 83}, "masses_of_one_band_and_valley_in_HSE06": {"electron": {"density_of_states": 1.6, "harmonic_mean": 1.3}, "hole": {"density_of_states": 3.1, "harmonic_mean": 2.7}}}, "notes_on_the_results": {"notes_with_values_in_HSE06_unless_they_name_another_method": ["In the search for starts Ca_Hf–Lu_Hf(+2) had another spin within 0.1 eV, so its spin is undecided.", "Ca_Hf–Lu_Hf(+2) has opposed moments, and may be a broken-symmetry stand-in for its true spin state.", "This Ca_Hf–Lu_Hf(+1) lies 0.05 eV above the lowest that was found at that charge. The level between the two charges' lowest states is at 0.22 eV from the valence band's edge.", "In HSE06, DD-r²SCAN and HISS the carrier couldn't be followed, since in HSE06 another atom's moment also reverses between the two states, so there are no curves.", "In DD-r²SCAN an atom ended over 0.25 Å from its start, so the values are for another structure than HSE06's.", "In r²SCAN a carrier spread over the cell on relaxing, so there are no values.", "With no defect, this host traps two holes in HSE06 as an O–O bond, and this level is little deeper than that, if at all. "]}, "run_times": ["HSE06 relaxation and search for lower electronic states in our DFT code, 3 runs (144 atoms): 44 to 62 s each on one H100.", "HSE06 in our DFT code: both charges' relaxations, the points of both curves, and the searches for lower electronic states (144 atoms): 429 s on one H100.", "HSE06 relaxation of the perfect supercell, and band edges in the primitive cell, in our DFT code (144 atoms): 19 s on one H200.", "HSE06 electron–phonon couplings with the band edges in our DFT code (144 atoms): 132 s on one H100.", "DD-r²SCAN in our DFT code: both charges' relaxations, the points of both curves, and the searches for lower electronic states (144 atoms): 577 s on one H100.", "DD-r²SCAN relaxation of the perfect supercell, and band edges in the primitive cell, in our DFT code (144 atoms): 17 s on one H200.", "HISS in our DFT code: both charges' relaxations, the points of both curves, and the searches for lower electronic states (144 atoms): 666 s on one H100.", "HISS relaxation of the perfect supercell, and band edges in the primitive cell, in our DFT code (144 atoms): 49 s on one H200.", "r²SCAN in our DFT code: both charges' relaxations, the points of both curves, and the searches for lower electronic states (144 atoms): 1,916 s on 32 vCPUs (AMD EPYC 9755).", "r²SCAN relaxation of the perfect supercell, and band edges in the primitive cell, in our DFT code (144 atoms): 20 s on 32 vCPUs (AMD EPYC)."]}